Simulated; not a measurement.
{"formula": "La2PdAgAs2O2", "space_group": "P-4m2", "property": "plasma frequency and Fermi velocity", "method": {"name": "r²SCAN", "program": "The DFT code and BoltzTraP2 26.3.1", "known_error": "In our tests on 28 metals, its plasma frequencies missed the measured ones by 13% in the median and were mostly too high, most of all in the magnets Fe and FeSn, at 1.7 and 2.6 times the measured."}, "notes": ["BoltzTraP2 interpolated the bands from 324 irreducible k-points. The sums over the Fermi surface are at 300 K, without spin–orbit coupling. The plasma frequency is Drude's, unscreened. All electrons are taken to have one mean free path λ, which isn't calculated. Correlations that make electrons heavier are left out."], "values": {"plasma_frequency_eV": 3.22, "rms_fermi_velocity_1e5_m_per_s": 3.95, "resistivity_times_mean_free_path_1e-16_ohm_m2": 19.9, "lowest_plasma_frequency_eV": 0.86, "highest_plasma_frequency_eV": 3.89, "resistivity_times_mean_free_path_along_best_axis_1e-16_ohm_m2": 13.8, "resistivity_times_mean_free_path_along_worst_axis_1e-16_ohm_m2": 168}, "structure": {"cell": {"a": 4.224, "c": 8.571}, "sites": [["La", "2g", 0, 0.5, 0.3651], ["Pd", "1a", 0, 0, 0], ["Ag", "1b", 0.5, 0.5, 0], ["As", "2g", 0, 0.5, 0.8321], ["O", "1c", 0.5, 0.5, 0.5], ["O", "1d", 0, 0, 0.5]], "relaxed_in": "r²SCAN", "starting_structure": "a calculated one from the Open Quantum Materials Database"}, "ground_state": {"method": "r²SCAN", "program": "dft", "energy_above_hull_meV_per_atom": 68, "magnetic_order": "none"}, "notes_on_the_results": {"notes": ["The plasma frequency is 3.89 eV in the ab plane and 0.86 along c, with a root mean square of 3.22. On their own k-mesh, these sums have 0.48 states per eV and atom at the Fermi level.", "The resistivity times λ is 13.8 × 10⁻¹⁶ Ω m² in the ab plane and 168 along c, with a harmonic mean of 19.9."]}, "run_times": {"this_property": ["r²SCAN single point with band energies, 2 runs (8 atoms, 294 k-points): 25 s (bands at 60 k-points) and 33 s (bands at 135 k-points) on 4 vCPUs.", "r²SCAN single point with band energies, 3 runs (8 atoms, 294 k-points): from 9 s (bands at 324 k-points) to 19 s (bands at 320 k-points) on 16 vCPUs (AMD EPYC), summing to 46 s.", "BoltzTraP2, band interpolation and Boltzmann transport, 3 runs (8 atoms, 4 bands): from 4 s (60 irreducible k-points) to 5 s (324 irreducible k-points) on 4 vCPUs (AMD EPYC), summing to 13 s.", "Together these used 17 vCPU-minutes."]}}